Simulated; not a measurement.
{"formula": "Sr2MnMoO6", "space_group": "P2_1/c", "property": "shifts of the vibrations at Γ with pressure", "method": {"name": "harmonic modes at Γ, from force constants by displacements in r²SCAN+U, in cells with 2% less and more volume, with the shape and atoms relaxed, in the same magnetic order", "program": "The DFT code, with our own scripts for the modes and their slopes", "known_error": "We haven't tested a magnet's slopes against measurement, but in 14 insulators without moments, half of 62 measured slopes, all under 10 cm⁻¹ per GPa, were met within 0.4."}, "notes": ["A Grüneisen parameter is −d ln ν/d ln V, and a slope is that times the frequency over the bulk modulus, both at zero pressure and 0 K.", "In our tests, two codes' Grüneisen parameters differed by up to 0.15 for lines above 170 cm⁻¹, and mostly by up to 0.4 for those from 90 to 150, and none under 90 was compared. For a line near 90 cm⁻¹ that pressure softens fast, they were −5.9 and −4.4.", "Polar modes are taken at their transverse frequencies.", "The cell's angles change too, so the axes' changes needn't add up to the volume's.", "The remaining notes are on the crystal's structure and ground state.", "In our tests on oxides of divalent Mn or Ni, the gap in r²SCAN with a U was mostly too narrow, by up to 1.8 eV.", "r²SCAN+U can choose the wrong magnetic order, or give one to a crystal that really has none."], "structure": {"cell": {"a": 5.662, "b": 5.676, "c": 9.788, "beta": 125.23}, "sites": [["Sr", "4e", 0.2543, 0.0281, 0.7495], ["Mn", "2a", 0, 0, 0], ["Mo", "2d", 0.5, 0, 0.5], ["O", "4e", 0.2011, 0.0128, 0.2642], ["O", "4e", 0.2655, 0.7047, 0.0321], ["O", "4e", 0.3317, 0.2317, 0.034]], "relaxed_in": "r²SCAN+U (U = 1.7 eV on Mn and 2.7 eV on Mo)", "starting_structure": "a measured one from the Crystallography Open Database"}, "values": {"highest_mode_slope_cm-1_per_GPa": 3.5, "highest_mode_gruneisen_parameter": 0.63, "least_gruneisen_parameter_of_modes_from_50_cm-1": -0.08, "modes": [{"frequency_cm-1": 87, "symmetry": "Bu", "allowed_in": "infrared", "gruneisen_parameter": 1.1, "slope_cm-1_per_GPa": 0.7, "kinetic_energy_and_motion": "Sr 79%, Mo 17%"}, {"frequency_cm-1": 87, "symmetry": "Au", "allowed_in": "infrared", "gruneisen_parameter": 1.5, "slope_cm-1_per_GPa": 0.9, "kinetic_energy_and_motion": "Sr 68%, Mo 18%"}, {"frequency_cm-1": 90, "symmetry": "Ag", "allowed_in": "Raman", "gruneisen_parameter": 1.1, "slope_cm-1_per_GPa": 0.7, "kinetic_energy_and_motion": "Sr 73%, O 27%"}, {"frequency_cm-1": 96, "symmetry": "Au", "allowed_in": "infrared", "gruneisen_parameter": 1.5, "slope_cm-1_per_GPa": 1.0, "kinetic_energy_and_motion": "Sr 83%"}, {"frequency_cm-1": 107, "symmetry": "Bg", "allowed_in": "Raman", "gruneisen_parameter": 0.9, "slope_cm-1_per_GPa": 0.7, "kinetic_energy_and_motion": "Sr 69%, O 31%"}, {"frequency_cm-1": 109, "symmetry": "Ag", "allowed_in": "Raman", "gruneisen_parameter": 1.9, "slope_cm-1_per_GPa": 1.6, "kinetic_energy_and_motion": "O 50%, Sr 50%"}, {"frequency_cm-1": 120, "symmetry": "Bg", "allowed_in": "Raman", "gruneisen_parameter": 0.4, "slope_cm-1_per_GPa": 0.3, "kinetic_energy_and_motion": "O 66%, Sr 34%"}, {"frequency_cm-1": 123, "symmetry": "Bu", "allowed_in": "infrared", "gruneisen_parameter": 2.0, "slope_cm-1_per_GPa": 1.8, "kinetic_energy_and_motion": "O 44%, Mo 22%, Mn 20%"}, {"frequency_cm-1": 130, "symmetry": "Bg", "allowed_in": "Raman", "gruneisen_parameter": 0.5, "slope_cm-1_per_GPa": 0.5, "kinetic_energy_and_motion": "O 72%, Sr 28%"}, {"frequency_cm-1": 133, "symmetry": "Au", "allowed_in": "infrared", "gruneisen_parameter": 1.8, "slope_cm-1_per_GPa": 1.7, "kinetic_energy_and_motion": "Mn 34%, O 23%, Sr 22%"}, {"frequency_cm-1": 136, "symmetry": "Ag", "allowed_in": "Raman", "gruneisen_parameter": 2.3, "slope_cm-1_per_GPa": 2.3, "kinetic_energy_and_motion": "Sr 96%"}, {"frequency_cm-1": 138, "symmetry": "Bu", "allowed_in": "infrared", "gruneisen_parameter": 2.4, "slope_cm-1_per_GPa": 2.4, "kinetic_energy_and_motion": "Sr 39%, Mn 24%, O 21%"}, {"frequency_cm-1": 144, "symmetry": "Au", "allowed_in": "infrared", "gruneisen_parameter": 2.0, "slope_cm-1_per_GPa": 2.1, "kinetic_energy_and_motion": "Sr 48%, O 38%"}, {"frequency_cm-1": 144, "symmetry": "Bg", "allowed_in": "Raman", "gruneisen_parameter": 1.9, "slope_cm-1_per_GPa": 2.0, "kinetic_energy_and_motion": "Sr 79%, O 21%"}, {"frequency_cm-1": 146, "symmetry": "Au", "allowed_in": "infrared", "gruneisen_parameter": 0.9, "slope_cm-1_per_GPa": 1.0, "kinetic_energy_and_motion": "Mn 45%, Mo 40%"}, {"frequency_cm-1": 155, "symmetry": "Bu", "allowed_in": "infrared", "gruneisen_parameter": 2.2, "slope_cm-1_per_GPa": 2.5, "kinetic_energy_and_motion": "Sr 51%, O 27%"}, {"frequency_cm-1": 166, "symmetry": "Bg", "allowed_in": "Raman", "gruneisen_parameter": 1.8, "slope_cm-1_per_GPa": 2.2, "kinetic_energy_and_motion": "Sr 78%, O 22%"}, {"frequency_cm-1": 166, "symmetry": "Ag", "allowed_in": "Raman", "gruneisen_parameter": 1.8, "slope_cm-1_per_GPa": 2.2, "kinetic_energy_and_motion": "Sr 70%, O 30%"}, {"frequency_cm-1": 173, "symmetry": "Au", "allowed_in": "infrared", "gruneisen_parameter": 1.42, "slope_cm-1_per_GPa": 1.8, "kinetic_energy_and_motion": "Mn 55%, O 29%"}, {"frequency_cm-1": 184, "symmetry": "Bu", "allowed_in": "infrared", "gruneisen_parameter": 1.99, "slope_cm-1_per_GPa": 2.7, "kinetic_energy_and_motion": "Mn 61%, O 34%"}, {"frequency_cm-1": 189, "symmetry": "Bu", "allowed_in": "infrared", "gruneisen_parameter": 1.74, "slope_cm-1_per_GPa": 2.4, "kinetic_energy_and_motion": "Mn 66%, O 24%"}, {"frequency_cm-1": 190, "symmetry": "Au", "allowed_in": "infrared", "gruneisen_parameter": 1.38, "slope_cm-1_per_GPa": 1.9, "kinetic_energy_and_motion": "O 57%, Mn 39%"}, {"frequency_cm-1": 202, "symmetry": "Au", "allowed_in": "infrared", "gruneisen_parameter": 0.7, "slope_cm-1_per_GPa": 1.0, "kinetic_energy_and_motion": "O 69%, Mn 25%"}, {"frequency_cm-1": 205, "symmetry": "Bu", "allowed_in": "infrared", "gruneisen_parameter": 2.74, "slope_cm-1_per_GPa": 4.1, "kinetic_energy_and_motion": "O 43%, Mn 39%"}, {"frequency_cm-1": 211, "symmetry": "Ag", "allowed_in": "Raman", "gruneisen_parameter": 1.0, "slope_cm-1_per_GPa": 1.6, "kinetic_energy_and_motion": "O 96%"}, {"frequency_cm-1": 230, "symmetry": "Bu", "allowed_in": "infrared", "gruneisen_parameter": 0.57, "slope_cm-1_per_GPa": 1.0, "kinetic_energy_and_motion": "O 84%"}, {"frequency_cm-1": 232, "symmetry": "Au", "allowed_in": "infrared", "gruneisen_parameter": 1.74, "slope_cm-1_per_GPa": 3.0, "kinetic_energy_and_motion": "O 50%, Mn 29%, Mo 21%"}, {"frequency_cm-1": 235, "symmetry": "Ag", "allowed_in": "Raman", "gruneisen_parameter": 1.88, "slope_cm-1_per_GPa": 3.2, "kinetic_energy_and_motion": "O 94%"}, {"frequency_cm-1": 244, "symmetry": "Au", "allowed_in": "infrared", "gruneisen_parameter": 1.92, "slope_cm-1_per_GPa": 3.4, "kinetic_energy_and_motion": "O 62%, Mn 17%"}, {"frequency_cm-1": 254, "symmetry": "Bu", "allowed_in": "infrared", "gruneisen_parameter": 0.67, "slope_cm-1_per_GPa": 1.2, "kinetic_energy_and_motion": "O 82%"}, {"frequency_cm-1": 255, "symmetry": "Bg", "allowed_in": "Raman", "gruneisen_parameter": 1.97, "slope_cm-1_per_GPa": 3.7, "kinetic_energy_and_motion": "O 89%"}, {"frequency_cm-1": 280, "symmetry": "Au", "allowed_in": "infrared", "gruneisen_parameter": 1.76, "slope_cm-1_per_GPa": 3.6, "kinetic_energy_and_motion": "O 78%"}, {"frequency_cm-1": 300, "symmetry": "Bu", "allowed_in": "infrared", "gruneisen_parameter": 1.56, "slope_cm-1_per_GPa": 3.4, "kinetic_energy_and_motion": "O 83%"}, {"frequency_cm-1": 318, "symmetry": "Au", "allowed_in": "infrared", "gruneisen_parameter": 0.24, "slope_cm-1_per_GPa": 0.6, "kinetic_energy_and_motion": "Mo 57%, O 25%, Mn 17%"}, {"frequency_cm-1": 329, "symmetry": "Bu", "allowed_in": "infrared", "gruneisen_parameter": 0.51, "slope_cm-1_per_GPa": 1.2, "kinetic_energy_and_motion": "Mo 53%, O 30%, Mn 16%"}, {"frequency_cm-1": 335, "symmetry": "Bu", "allowed_in": "infrared", "gruneisen_parameter": 0.62, "slope_cm-1_per_GPa": 1.5, "kinetic_energy_and_motion": "Mo 48%, O 39%"}, {"frequency_cm-1": 374, "symmetry": "Bu", "allowed_in": "infrared", "gruneisen_parameter": -0.08, "slope_cm-1_per_GPa": -0.2, "kinetic_energy_and_motion": "O 58%, Mo 29%"}, {"frequency_cm-1": 380, "symmetry": "Ag", "allowed_in": "Raman", "gruneisen_parameter": 0.22, "slope_cm-1_per_GPa": 0.6, "kinetic_energy_and_motion": "O 100%"}, {"frequency_cm-1": 386, "symmetry": "Au", "allowed_in": "infrared", "gruneisen_parameter": 0.38, "slope_cm-1_per_GPa": 1.1, "kinetic_energy_and_motion": "O 62%, Mo 27%"}, {"frequency_cm-1": 403, "symmetry": "Bg", "allowed_in": "Raman", "gruneisen_parameter": 0.64, "slope_cm-1_per_GPa": 1.9, "kinetic_energy_and_motion": "O 99%"}, {"frequency_cm-1": 427, "symmetry": "Bg", "allowed_in": "Raman", "gruneisen_parameter": 0.42, "slope_cm-1_per_GPa": 1.3, "kinetic_energy_and_motion": "O 100%"}, {"frequency_cm-1": 434, "symmetry": "Au", "allowed_in": "infrared", "gruneisen_parameter": 0.63, "slope_cm-1_per_GPa": 2.0, "kinetic_energy_and_motion": "O 84%"}, {"frequency_cm-1": 436, "symmetry": "Ag", "allowed_in": "Raman", "gruneisen_parameter": 0.65, "slope_cm-1_per_GPa": 2.1, "kinetic_energy_and_motion": "O 100%"}, {"frequency_cm-1": 441, "symmetry": "Ag", "allowed_in": "Raman", "gruneisen_parameter": 0.71, "slope_cm-1_per_GPa": 2.3, "kinetic_energy_and_motion": "O 100%"}, {"frequency_cm-1": 461, "symmetry": "Bg", "allowed_in": "Raman", "gruneisen_parameter": 0.76, "slope_cm-1_per_GPa": 2.6, "kinetic_energy_and_motion": "O 100%"}, {"frequency_cm-1": 523, "symmetry": "Ag", "allowed_in": "Raman", "gruneisen_parameter": 1.81, "slope_cm-1_per_GPa": 7.0, "kinetic_energy_and_motion": "O 100%; stretches Mo–O"}, {"frequency_cm-1": 527, "symmetry": "Bg", "allowed_in": "Raman", "gruneisen_parameter": 1.7, "slope_cm-1_per_GPa": 6.6, "kinetic_energy_and_motion": "O 100%; stretches Mo–O"}, {"frequency_cm-1": 527, "symmetry": "Ag", "allowed_in": "Raman", "gruneisen_parameter": 1.73, "slope_cm-1_per_GPa": 6.7, "kinetic_energy_and_motion": "O 100%; stretches Mo–O"}, {"frequency_cm-1": 554, "symmetry": "Bu", "allowed_in": "infrared", "gruneisen_parameter": 1.54, "slope_cm-1_per_GPa": 6.3, "kinetic_energy_and_motion": "O 91%; stretches Mo–O"}, {"frequency_cm-1": 561, "symmetry": "Au", "allowed_in": "infrared", "gruneisen_parameter": 1.48, "slope_cm-1_per_GPa": 6.1, "kinetic_energy_and_motion": "O 95%; stretches Mo–O"}, {"frequency_cm-1": 568, "symmetry": "Au", "allowed_in": "infrared", "gruneisen_parameter": 1.57, "slope_cm-1_per_GPa": 6.5, "kinetic_energy_and_motion": "O 91%; stretches Mo–O"}, {"frequency_cm-1": 571, "symmetry": "Bu", "allowed_in": "infrared", "gruneisen_parameter": 1.52, "slope_cm-1_per_GPa": 6.4, "kinetic_energy_and_motion": "O 95%; stretches Mo–O"}, {"frequency_cm-1": 575, "symmetry": "Bu", "allowed_in": "infrared", "gruneisen_parameter": 1.52, "slope_cm-1_per_GPa": 6.4, "kinetic_energy_and_motion": "O 95%; stretches Mo–O"}, {"frequency_cm-1": 594, "symmetry": "Au", "allowed_in": "infrared", "gruneisen_parameter": 1.32, "slope_cm-1_per_GPa": 5.8, "kinetic_energy_and_motion": "O 83%, Mo 16%; stretches Mo–O"}, {"frequency_cm-1": 672, "symmetry": "Bg", "allowed_in": "Raman", "gruneisen_parameter": 0.93, "slope_cm-1_per_GPa": 4.6, "kinetic_energy_and_motion": "O 99%; stretches Mo–O"}, {"frequency_cm-1": 751, "symmetry": "Bg", "allowed_in": "Raman", "gruneisen_parameter": 0.65, "slope_cm-1_per_GPa": 3.6, "kinetic_energy_and_motion": "O 100%; stretches Mo–O"}, {"frequency_cm-1": 764, "symmetry": "Ag", "allowed_in": "Raman", "gruneisen_parameter": 0.63, "slope_cm-1_per_GPa": 3.5, "kinetic_energy_and_motion": "O 100%; stretches Mo–O"}], "bulk_modulus_GPa": 136, "percent_change_of_axes_for_1_percent_of_volume": {"a": 0.29, "b": 0.38, "c": 0.31}}, "ground_state": {"method": "r²SCAN+U", "program": "dft", "energy_above_hull_meV_per_atom": 0, "magnetic_order": "antiferromagnetic"}, "notes_on_the_results": {"notes": ["A separate calculation of its harmonic spectrum, by frozen waves, found no imaginary mode at its own wavevectors."]}, "run_times": {"this_property": ["r²SCAN+U relaxation in a fixed cell, 7 runs (40 atoms, 80 k-points, spin-polarised): from 41 s (1 step) to 1.8 min (4 steps) on 16 vCPUs (AMD EPYC), summing to 9.5 min.", "r²SCAN+U finite-difference Γ-point phonons with their ground state, 3 runs (40 atoms, 48 k-points, spin-polarised): 57 to 69 min each on 16 vCPUs (Intel Xeon), summing to 3.1 h.", "Together these used 52 vCPU-hours."]}}